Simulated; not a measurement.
{"formula": "KIn2PaCl8", "space_group": "P2/m", "property": "orbital make-up of the electronic states", "method": {"name": "r²SCAN+rVV10, with Löwdin's projections of the states", "program": "our DFT code", "known_error": "In our tests on 61 crystals, our DFT code and VASP agreed within 0.05 eV on a centre and 1 point on a share nine times in ten, but another choice of orbitals often changes a share by 10 to 60% of itself, and typically moves a centre by 0.1 eV, or by 0.3 for an early metal's d and 0.7 for a metal's p."}, "notes": ["Our DFT code projects the states on free atoms' orbitals, made orthogonal by Löwdin's method, and our own script averages over energy, so counts and shares are approximate.", "A shell's centre is the mean energy of the middle 80% of its filled states, over all its element's atoms, and its marks are the means around their 10% and 90% points. Its count includes its share of the bonds, so a formally empty shell has one too.", "Energies are from the valence-band top, and states are counted down to −12 eV, or −17 for K 3p, In 5s, In 5p, Pa 6d and Cl 3p. A shell may have gaps between its marks, so its centre is a mean and needn't be a level. Weight in a distant band can pull a mark far out, and the centre too.", "In reality the 5f states of Pa are much changed by spin–orbit coupling and by correlation, which are left out, so their figures are only a rough guide.", "The shares of the highest filled and the lowest empty state are means over any states that are degenerate with them. Those within 0.3 eV can differ, since a flatter band nearby can outweigh that state.", "The rest of the states lies in shells that aren't named, such as most elements' outer s, or in no orbital, as between the atoms. Most metals' empty p shells aren't projected on, so their neighbours' counts and shares take in part of that weight.", "The d shell of Pa is wide enough to take in part of the neighbours' states, so its weight in the filled states can be too high.", "These states are calculated without spin–orbit coupling, which would split In 5p.", "The remaining notes are on the crystal's structure and ground state.", "Few compounds of Pa have been made, so a missing competing phase is likelier than usual.", "Where empty 5f levels set the gap, that in r²SCAN+rVV10 can be far narrower than a hybrid functional's, and we haven't tested it against measurement.", "With spin–orbit coupling a gap in r²SCAN+rVV10 is usually too narrow, so it needn't be nearer the real one than the gap without."], "caution": "The crystal's structure or ground state is in some doubt; see the notes after the results.", "values": {"filled_shells": {"K 3p": {"electrons_per_atom": 6.0, "centre_eV": -12.94, "lower_mark_eV": -13.0, "upper_mark_eV": -12.8}, "In 5s": {"electrons_per_atom": 1.9, "centre_eV": -2.0, "lower_mark_eV": -4.7, "upper_mark_eV": -0.1}, "In 5p": {"electrons_per_atom": 0.8, "centre_eV": null, "lower_mark_eV": null, "upper_mark_eV": -0.6}, "Pa 6d": {"electrons_per_atom": 2.5, "centre_eV": null, "lower_mark_eV": null, "upper_mark_eV": -3.5}, "Pa 5f": {"electrons_per_atom": 1.6, "centre_eV": -3.03, "lower_mark_eV": -3.7, "upper_mark_eV": -1.4}, "Cl 3p": {"electrons_per_atom": 5.3, "centre_eV": -3.12, "lower_mark_eV": -4.5, "upper_mark_eV": -2.0}}, "shares_within_0.3_eV_of_the_valence_band_top_percent": {"In 5s": 48, "Cl 3p": 37, "In 5p": 7, "Pa 5f": 4, "Pa 6d": 1, "the rest": 2}, "shares_within_0.3_eV_of_the_conduction_band_bottom_percent": {"Pa 5f": 94, "Cl 3p": 5, "the rest": 1}, "shares_of_the_highest_filled_state_percent": {"In 5s": 50, "Cl 3p": 37, "In 5p": 6, "Pa 5f": 6, "the rest": 1}, "shares_of_the_lowest_empty_state_percent": {"Pa 5f": 99}}, "structure": {"cell": {"a": 5.894, "b": 9.19, "c": 7.512, "beta": 104.49}, "sites": [["K", "1a", 0, 0, 0], ["In", "2l", 0.5, 0.2265, 0.5], ["Pa", "1b", 0, 0.5, 0], ["Cl", "2m", 0.5014, 0, 0.2534], ["Cl", "2n", 0.4165, 0.5, 0.1946], ["Cl", "4o", 0.0665, 0.2965, 0.7815]], "relaxed_in": "r²SCAN+rVV10", "starting_structure": "a calculated one from the Alexandria database"}, "ground_state": {"method": "r²SCAN+rVV10", "program": "our DFT code", "energy_above_hull_meV_per_atom": 82, "magnetic_order": "none"}, "notes_on_the_results": {"notes": ["Part of In 5p lies far down, among the s bands, which pull its lower mark down to −14.8 eV, and can pull its centre too, which comes out at −4.99 eV, so neither is given as a value.", "Part of Pa 6d lies far down, among the s bands, which pull its lower mark down to −15.7 eV, and can pull its centre too, which comes out at −6.49 eV, so neither is given as a value.", "The highest energy at which K 3p holds most of the states is −12.79 eV, and the next band begins 7.80 eV above that.", "The remaining notes are on the crystal's structure and ground state.", "The crystal's relaxation moved far from the starting structure.", "The crystal's strongest bonds, judged by their lengths, formed layers before its relaxation, and now form a three-dimensional network."]}, "run_times": {"this_property": ["Our DFT code, r²SCAN+rVV10 single point with density of states (12 atoms, 80 k-points, 480-point k-mesh for the density of states): 40 s on 16 vCPUs (Intel Xeon)."]}}